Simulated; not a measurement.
{"formula": "CsAgCl2", "space_group": "Cmcm", "property": "point defect", "of": {"defect": "Ag vacancy"}, "method": {"name": "HSE06 supercell at one k-point, with the atoms held where r²SCAN+rVV10 left them after a search in PBEsol, and corrected for its size", "program": "VASP 6.6.1, with our DFT code for the band gap and the permittivities, and pydefect 0.10.1 for the correction", "known_error": "This sort of defect wasn't checked systematically, but donors' levels deeper than 0.1 eV were 0.3 eV from measured ones on average, and anion vacancies' 0.5 eV; it binds localised holes less deeply than our study in r²SCAN, by up to 2 eV in the widest gaps."}, "notes": ["Charges from +1 to −1 were calculated, in a supercell of 48 atoms whose images lie 11.2 Å apart. There, at one mean-value k-point, away from Γ, VASP relaxed six defect structures with PBEsol, and then, with r²SCAN+rVV10, the best at each charge that the defect held. A relaxation stops, often at its first step in the second functional, once it is predicted to gain under 4 meV more in the first or 8 meV in the second, and that gain is counted. One that runs out of steps may have up to 50 meV left. The size correction (after Kumagai and Oba) uses a static permittivity of 6.0 to 9.3 by axis.", "The remaining notes are on the crystal's structure and ground state.", "r²SCAN+rVV10 puts Cu's and Ag's filled d levels too high, so such a compound's gap is typically 1 to 2 eV too narrow, and can close."], "caution": "Some of these results are doubtful; see the notes after them.", "structure": {"cell": {"a": 4.348, "b": 19.109, "c": 5.576}, "sites": [["Cs", "4c", 0, 0.0838, 0.25], ["Ag", "4c", 0, 0.3007, 0.25], ["Cl", "4c", 0, 0.4325, 0.25], ["Cl", "4c", 0, 0.724, 0.25]], "relaxed_in": "r²SCAN+rVV10", "starting_structure": "a measured one from the Crystallography Open Database"}, "values": {"host_band_gap_eV": 3.79, "stable_charges": [0, -1], "further_charges_may_be_stable": true, "transition_levels": [{"charges": "0/-1", "above_valence_band_eV": null, "below_conduction_band_eV": null}]}, "ground_state": {"method": "r²SCAN+rVV10", "program": "our DFT code", "energy_above_hull_meV_per_atom": 0, "magnetic_order": "none"}, "notes_on_the_results": {"notes": ["VASP then ran HSE06 on two of the defect's structures and on the perfect cell, with the atoms held. Those are the states that were stable in r²SCAN or might become so, and the hybrid hasn't tested any other charge. The valence-band top is the perfect cell's highest level, moved by r²SCAN's step from its k-point to the true top, and the gap of 3.8 eV is HSE06's by our DFT code.", "As the Fermi level rises through the gap, the defect's charge goes from 0 to −1. (0/−1) isn't settled: at a charge of 0, the study in r²SCAN, with self-interaction taken out, traps its hole, and the hybrid binds it less than that study does, and by under 0.6 eV if at all, on a structure from that study. It isn't known whether the defect can turn positive.", "Counting from the valence-band top, the study from r²SCAN+rVV10's energies, in the same gap, has (0/−1) at 1.09 eV. That study's energy at a charge of 0 isn't plain r²SCAN's, whose self-interaction tends to spread a carrier. The trapped hole's energy is taken from its orbital, as calculated in the same structure without that carrier.", "At a charge of −1, its 5 nearest Cl (at first 2.52 to 2.83 Å away) move about 0.1 Å outwards.", "With self-interaction taken out, the study in r²SCAN traps a hole 1.09 eV from the valence-band top, at a charge of 0. Methods can differ by half an eV or more on such a carrier, even on one structure.", "These further numbers aren't settled. A state at a charge of 0 isn't counted, since a carrier is bound less than in r²SCAN with its self-interaction taken out. If it is counted, then by HSE06's own states, at 0 and −1, (0/−1) lies 0.43 eV above the valence-band top. The energy of so spread a hole depends on the cell. At its one k-point, the perfect crystal's highest filled level lies 0.09 eV below the valence-band top, and the hole gains up to 0.09 eV by exchange with itself.", "No starting structure put a second hole into the first one's distortion, so a state with two may lie lower than any here, which would deepen its level or add one.", "HSE06 often makes so wide a gap too narrow, by a few tenths of an eV or, in the widest, by over 2 eV, so levels may lie further from one edge or both than is given, and one just inside the true gap may be missed."]}, "run_times": {"this_property": ["Our DFT code, r²SCAN single point, 2 runs (8 atoms): 7 s (40 k-points) and 11 s (160 k-points) on 4 vCPUs (AMD EPYC).", "Our DFT code, r²SCAN single point with band energies, 4 runs (8 atoms, 40 k-points): from 6 s (bands at 10 k-points) to 14 s (bands at 76 k-points) on 4 vCPUs (AMD EPYC), summing to 37 s.", "Our DFT code, HSE06 single point with band energies (8 atoms, 48 k-points, bands at 1 k-point): 39 s on 16 vCPUs (Intel Xeon).", "Our DFT code, r²SCAN single point with band energies (8 atoms, 100 k-points, bands at 4 k-points): 12 s on 4 vCPUs (Intel Xeon).", "Our DFT code, r²SCAN DFPT Γ-point phonons, permittivity and Born charges with their ground state (8 atoms, 40 k-points, further k-points of its own for the field's response): 38 s on 16 vCPUs (Intel Xeon).", "pydefect, finite-size charge corrections, 11 runs: 1 to 4 s each on 4 vCPUs, summing to 32 s.", "Its runs, timed or not, include those on the perfect crystal, and the semilocal search for the defect's structures."]}}